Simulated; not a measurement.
{"series": "Ions by the loss of NMe2 from Ti(NH2)ₙ(NMe2), in the gas", "what_changes": "the number of NH2 ligands, n", "about": "These values are gathered from the members' own records, and the series may have further members that aren't given here. A pair of members is compared in the methods that have both. The methods disagree on it if two put it in opposite orders, each by more than any stated margin, and it's otherwise too close to tell if one is within that margin. Signs are counted likewise. A percentage is null where the mean size is within the margin. Agreement between methods doesn't show that they're right.", "quantities": [{"quantity": "the threshold at 0 K of dissociative attachment, with the electron on what is lost, in eV", "methods_and_checks": ["A threshold is the least energy that an electron has to bring for the parts at rest, with no barrier or resonance calculated, and a negative one means that the step gives out energy. Single points in PySCF, in a triple-zeta basis with diffuse functions (quadruple zeta for CCSD(T)), on ωB97X-D3(BJ) structures, with a shared spin–orbit shift and, unless the value is vertical, zero-point energy. A member may never have been made. Each ion has the lowest form that any start reached. Other isomers weren't searched for, and may lie lower. Thresholds of attachment aren't checked against measurements."], "members": [{"member": "e⁻ + Ti(NMe2) → Ti + NMe2⁻", "note": "The methods disagree on the spin of Ti: the quintet is lower in r²SCAN-D4, by up to 0.37 eV. The relaxed Ti is taken as the triplet in every method. The doublet of Ti(NMe2) lies too close to its quartet to be sure of its spin.", "ωB97M-V": 2.22, "PBE0-D3(BJ)": 2.7, "r²SCAN-D4": 3.07, "B2GP-PLYP-D3(BJ)": 2.28, "CCSD(T)": 2.31}, {"member": "e⁻ + Ti(NH2)(NMe2) → Ti(NH2) + NMe2⁻", "note": "Ti(NH2)(NMe2) keeps 1 imaginary mode, of up to 124i cm⁻¹, which pushing the atoms that way didn't remove.", "ωB97M-V": 3.0, "PBE0-D3(BJ)": 3.04, "r²SCAN-D4": 3.09, "B2GP-PLYP-D3(BJ)": 3.15, "CCSD(T)": 3.3}, {"member": "e⁻ + Ti(NH2)2(NMe2) → Ti(NH2)2 + NMe2⁻", "ωB97M-V": 3.07, "PBE0-D3(BJ)": 3.09, "r²SCAN-D4": 3.11, "B2GP-PLYP-D3(BJ)": 3.2, "CCSD(T)": 3.35}, {"member": "e⁻ + Ti(NH2)3(NMe2) → Ti(NH2)3 + NMe2⁻", "note": "ωB97M-V is 0.38 eV from CCSD(T) for this value, so the main value is unsure.", "ωB97M-V": 2.58, "PBE0-D3(BJ)": 2.67, "r²SCAN-D4": 2.79, "B2GP-PLYP-D3(BJ)": 2.92, "CCSD(T)": 2.96}], "agreement": {"margin": 0.05, "all methods": {"on_each_member's_sign": {"agree": 4, "disagree": 0}, "on_each_pair's_order": {"agree": 2, "disagree": 1, "too_close_to_tell": 3}}, "PBE0-D3(BJ) against ωB97M-V": {"on_each_member's_sign": {"agree": 4, "disagree": 0}, "on_each_pair's_order": {"agree": 4, "disagree": 0, "too_close_to_tell": 2}, "mean_difference": 0.157, "mean_absolute_difference_as_percent_of_the_mean_size": 5.8, "mean_absolute_difference_in_changes_between_members_as_percent_of_their_mean_size": 48.1}, "r²SCAN-D4 against ωB97M-V": {"on_each_member's_sign": {"agree": 4, "disagree": 0}, "on_each_pair's_order": {"agree": 2, "disagree": 1, "too_close_to_tell": 3}, "mean_difference": 0.297, "mean_absolute_difference_as_percent_of_the_mean_size": 10.9, "mean_absolute_difference_in_changes_between_members_as_percent_of_their_mean_size": 85.9}, "B2GP-PLYP-D3(BJ) against ωB97M-V": {"on_each_member's_sign": {"agree": 4, "disagree": 0}, "on_each_pair's_order": {"agree": 5, "disagree": 0, "too_close_to_tell": 1}, "mean_difference": 0.17, "mean_absolute_difference_as_percent_of_the_mean_size": 6.3, "mean_absolute_difference_in_changes_between_members_as_percent_of_their_mean_size": 29.0}, "CCSD(T) against ωB97M-V": {"on_each_member's_sign": {"agree": 4, "disagree": 0}, "on_each_pair's_order": {"agree": 5, "disagree": 0, "too_close_to_tell": 1}, "mean_difference": 0.262, "mean_absolute_difference_as_percent_of_the_mean_size": 9.7, "mean_absolute_difference_in_changes_between_members_as_percent_of_their_mean_size": 30.0}}}, {"quantity": "the threshold at 0 K of dissociative ionisation, in eV", "methods_and_checks": ["A threshold is the least energy that an electron has to bring for the parts at rest, with no barrier or resonance calculated, and a negative one means that the step gives out energy. Single points in PySCF, in a triple-zeta basis with diffuse functions (quadruple zeta for CCSD(T)), on ωB97X-D3(BJ) structures, with a shared spin–orbit shift and, unless the value is vertical, zero-point energy. A member may never have been made. Each ion has the lowest form that any start reached. Other isomers weren't searched for, and may lie lower. The check that follows covers only the members that are marked as within it. On 16 measured thresholds of dissociative ionisation (of halomethanes, three hydrides and three carbonyls), ωB97M-V is off by a mean of 0.25 eV (2.1%), which passes the limit of 3% that was set beforehand, as do its trends."], "members": [{"member": "e⁻ + Ti(NMe2) → Ti⁺ + NMe2 + 2 e⁻", "note": "ωB97M-V is 0.62 eV from CCSD(T) for this value, so the main value is unsure. The doublet of Ti(NMe2) lies too close to its quartet to be sure of its spin.", "ωB97M-V": 9.28, "PBE0-D3(BJ)": 9.52, "r²SCAN-D4": 9.59, "B2GP-PLYP-D3(BJ)": 9.56, "CCSD(T)": 9.9}, {"member": "e⁻ + Ti(NH2)(NMe2) → Ti(NH2)⁺ + NMe2 + 2 e⁻", "note": "ωB97M-V is 0.47 eV from CCSD(T) for this value, so the main value is unsure. Ti(NH2)(NMe2) keeps 1 imaginary mode, of up to 124i cm⁻¹, which pushing the atoms that way didn't remove.", "ωB97M-V": 9.62, "PBE0-D3(BJ)": 9.73, "r²SCAN-D4": 9.89, "B2GP-PLYP-D3(BJ)": 9.83, "CCSD(T)": 10.1}, {"member": "e⁻ + Ti(NH2)2(NMe2) → Ti(NH2)2⁺ + NMe2 + 2 e⁻", "note": "ωB97M-V is 0.39 eV from CCSD(T) for this value, so the main value is unsure.", "ωB97M-V": 9.86, "PBE0-D3(BJ)": 9.83, "r²SCAN-D4": 9.87, "B2GP-PLYP-D3(BJ)": 10.01, "CCSD(T)": 10.25}, {"member": "e⁻ + Ti(NH2)3(NMe2) → Ti(NH2)3⁺ + NMe2 + 2 e⁻", "ωB97M-V": 9.53, "PBE0-D3(BJ)": 9.44, "r²SCAN-D4": 9.37, "B2GP-PLYP-D3(BJ)": 9.64, "CCSD(T)": 9.86}], "agreement": {"margin": 0.05, "all methods": {"on_each_member's_sign": {"agree": 4, "disagree": 0}, "on_each_pair's_order": {"agree": 4, "disagree": 1, "too_close_to_tell": 1}}, "PBE0-D3(BJ) against ωB97M-V": {"on_each_member's_sign": {"agree": 4, "disagree": 0}, "on_each_pair's_order": {"agree": 5, "disagree": 1}, "mean_difference": 0.0575, "mean_absolute_difference_as_percent_of_the_mean_size": 1.2, "mean_absolute_difference_in_changes_between_members_as_percent_of_their_mean_size": 61.7}, "r²SCAN-D4 against ωB97M-V": {"on_each_member's_sign": {"agree": 4, "disagree": 0}, "on_each_pair's_order": {"agree": 4, "disagree": 1, "too_close_to_tell": 1}, "mean_difference": 0.108, "mean_absolute_difference_as_percent_of_the_mean_size": 2.0, "mean_absolute_difference_in_changes_between_members_as_percent_of_their_mean_size": 91.3}, "B2GP-PLYP-D3(BJ) against ωB97M-V": {"on_each_member's_sign": {"agree": 4, "disagree": 0}, "on_each_pair's_order": {"agree": 6, "disagree": 0}, "mean_difference": 0.188, "mean_absolute_difference_as_percent_of_the_mean_size": 2.0, "mean_absolute_difference_in_changes_between_members_as_percent_of_their_mean_size": 31.1}, "CCSD(T) against ωB97M-V": {"on_each_member's_sign": {"agree": 4, "disagree": 0}, "on_each_pair's_order": {"agree": 5, "disagree": 0, "too_close_to_tell": 1}, "mean_difference": 0.455, "mean_absolute_difference_as_percent_of_the_mean_size": 4.8, "mean_absolute_difference_in_changes_between_members_as_percent_of_their_mean_size": 52.5}}}, {"quantity": "the threshold at 0 K of dissociative attachment, with the electron on what remains, in eV", "methods_and_checks": ["A threshold is the least energy that an electron has to bring for the parts at rest, with no barrier or resonance calculated, and a negative one means that the step gives out energy. Single points in PySCF, in a triple-zeta basis with diffuse functions (quadruple zeta for CCSD(T)), on ωB97X-D3(BJ) structures, with a shared spin–orbit shift and, unless the value is vertical, zero-point energy. A member may never have been made. Each ion has the lowest form that any start reached. Other isomers weren't searched for, and may lie lower. Thresholds of attachment aren't checked against measurements."], "members": [{"member": "e⁻ + Ti(NMe2) → Ti⁻ + NMe2", "note": "The doublet of Ti(NMe2) lies too close to its quartet to be sure of its spin.", "ωB97M-V": 2.63, "PBE0-D3(BJ)": 2.71, "r²SCAN-D4": 2.64, "B2GP-PLYP-D3(BJ)": 2.86, "CCSD(T)": 2.92}, {"member": "e⁻ + Ti(NH2)(NMe2) → Ti(NH2)⁻ + NMe2", "note": "Ti(NH2)(NMe2) keeps 1 imaginary mode, of up to 124i cm⁻¹, which pushing the atoms that way didn't remove.", "ωB97M-V": 2.74, "PBE0-D3(BJ)": 2.88, "r²SCAN-D4": 3.01, "B2GP-PLYP-D3(BJ)": 2.94, "CCSD(T)": 2.95}, {"member": "e⁻ + Ti(NH2)2(NMe2) → Ti(NH2)2⁻ + NMe2", "note": "In the reference determinant of CCSD(T), Ti(NH2)2⁻ is a mixture of spins (⟨S²⟩ is 1.18, against 0.75 for a pure doublet), which makes CCSD(T) and B2GP-PLYP-D3(BJ) less sure.", "ωB97M-V": 3.11, "PBE0-D3(BJ)": 3.17, "r²SCAN-D4": 3.24, "B2GP-PLYP-D3(BJ)": 3.37, "CCSD(T)": 3.33}, {"member": "e⁻ + Ti(NH2)3(NMe2) → Ti(NH2)3⁻ + NMe2", "note": "The methods disagree on the spin of Ti(NH2)3⁻: the triplet is lower in PBE0-D3(BJ) and B2GP-PLYP-D3(BJ), by up to 0.10 eV. The relaxed Ti(NH2)3⁻ is taken as the singlet in every method. ωB97M-V is 0.35 eV from CCSD(T) for this value, so the main value is unsure. Its own record has more doubts.", "ωB97M-V": 3.18, "PBE0-D3(BJ)": 3.28, "r²SCAN-D4": 3.33, "B2GP-PLYP-D3(BJ)": 3.6, "CCSD(T)": 3.53}], "agreement": {"margin": 0.05, "all methods": {"on_each_member's_sign": {"agree": 4, "disagree": 0}, "on_each_pair's_order": {"agree": 5, "disagree": 0, "too_close_to_tell": 1}}, "PBE0-D3(BJ) against ωB97M-V": {"on_each_member's_sign": {"agree": 4, "disagree": 0}, "on_each_pair's_order": {"agree": 6, "disagree": 0}, "mean_difference": 0.095, "mean_absolute_difference_as_percent_of_the_mean_size": 3.3, "mean_absolute_difference_in_changes_between_members_as_percent_of_their_mean_size": 12.9}, "r²SCAN-D4 against ωB97M-V": {"on_each_member's_sign": {"agree": 4, "disagree": 0}, "on_each_pair's_order": {"agree": 6, "disagree": 0}, "mean_difference": 0.14, "mean_absolute_difference_as_percent_of_the_mean_size": 4.8, "mean_absolute_difference_in_changes_between_members_as_percent_of_their_mean_size": 39.6}, "B2GP-PLYP-D3(BJ) against ωB97M-V": {"on_each_member's_sign": {"agree": 4, "disagree": 0}, "on_each_pair's_order": {"agree": 6, "disagree": 0}, "mean_difference": 0.277, "mean_absolute_difference_as_percent_of_the_mean_size": 9.5, "mean_absolute_difference_in_changes_between_members_as_percent_of_their_mean_size": 34.2}, "CCSD(T) against ωB97M-V": {"on_each_member's_sign": {"agree": 4, "disagree": 0}, "on_each_pair's_order": {"agree": 5, "disagree": 0, "too_close_to_tell": 1}, "mean_difference": 0.267, "mean_absolute_difference_as_percent_of_the_mean_size": 9.2, "mean_absolute_difference_in_changes_between_members_as_percent_of_their_mean_size": 24.3}}}]}